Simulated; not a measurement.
{"formula": "LiYOTe", "space_group": "P4/nmm", "property": "Bader charges", "method": {"name": "r²SCAN, with Bader's analysis of the density", "program": "our DFT code", "known_error": "In our tests on over 100 crystals, our DFT code's and VASP's mean charges of an element differed by 0.01 e in the median, and by about 0.3 e at most, in perchlorates, where our DFT code's match a calculation with all the electrons."}, "notes": ["A Bader charge is not an oxidation state: in a salt it's usually smaller, and in an alloy it also counts how the atoms share the space.", "Our own script averages the atoms' charges, and gives any maximum of the density on a bond between two like atoms of a non-metal or metalloid to those atoms.", "The values leave out spin–orbit coupling.", "The remaining notes are on the crystal's structure and ground state.", "The gap in r²SCAN is typically 20 to 30% too narrow, by our tests.", "With spin–orbit coupling a gap in r²SCAN is usually too narrow, so it needn't be nearer the real one than the gap without."], "values": {"mean_charges_e": {"Li": 0.86, "Y": 2.16, "O": -1.44, "Te": -1.57}, "mean_basin_volumes_Å3": {"Li": 3.7, "Y": 14.2, "O": 13.5, "Te": 46.3}}, "structure": {"origin_choice": 2, "cell": {"a": 4.038, "c": 9.525}, "sites": [["Li", "2a", 0.75, 0.25, 0], ["Y", "2c", 0.25, 0.25, 0.391], ["O", "2b", 0.75, 0.25, 0.5], ["Te", "2c", 0.25, 0.25, 0.8092]], "relaxed_in": "r²SCAN", "starting_structure": "a calculated one from the Open Quantum Materials Database"}, "ground_state": {"method": "r²SCAN", "program": "our DFT code", "energy_above_hull_meV_per_atom": 45, "magnetic_order": "none"}, "run_times": {"this_property": ["Our DFT code, r²SCAN single point with Bader charges (8 atoms, 256 k-points): 12 s on 4 vCPUs (Intel Xeon)."]}}